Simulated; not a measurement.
{"formula": "LiLaF4", "space_group": "I4_1/a", "property": "electric field gradients and quadrupole couplings", "method": {"name": "r²SCAN", "program": "dft", "known_error": "In our tests on 74 crystals, 83 quadrupole couplings of various elements lay typically 10% from the measured ones, and within 25% four times in five, though small ones can be far off."}, "notes": ["The gradients are for atoms at rest. Vzz is the tensor's principal value of largest size. A coupling is the size of eQVzz/h, for the isotope's tabulated quadrupole moment Q (Stone, IAEA, INDC(NDS)-0833, 2021).", "The remaining notes are on the crystal's structure and ground state.", "The gap of a halide in r²SCAN is typically 25 to 35% too narrow, by our tests."], "caution": "The crystal's structure or ground state is in some doubt; see the notes after the results.", "values": {"sites": {"Li": {"Vzz_1e21_V_per_m2": 0.082, "asymmetry": 0.0, "isotope": "7Li", "quadrupole_coupling_size_MHz": 0.079, "highest_NQR_line_MHz": 0.04}, "La": {"Vzz_1e21_V_per_m2": -7.84, "asymmetry": 0.0, "Vzz_axis": "along c", "isotope": "139La", "quadrupole_coupling_size_MHz": 39.1, "highest_NQR_line_MHz": 8.37}, "F": {"Vzz_1e21_V_per_m2": -2.44, "asymmetry": 0.17}}}, "structure": {"origin_choice": 2, "cell": {"a": 5.313, "c": 11.644}, "sites": [["Li", "4a", 0, 0.25, 0.125], ["La", "4b", 0, 0.25, 0.625], ["F", "16f", 0.1503, 0.0228, 0.7957]], "relaxed_in": "r²SCAN", "starting_structure": "a calculated one, made by putting other elements into a structure from the Materials Project or the Crystallography Open Database and relaxing it with the learned potential PET-OMat"}, "ground_state": {"method": "r²SCAN", "program": "dft", "energy_above_hull_meV_per_atom": 43, "magnetic_order": "none"}, "notes_on_the_results": {"notes": ["The remaining notes are on the crystal's structure and ground state.", "Learned potentials relaxed some other structures of this formula and put them higher, and DFT didn't calculate them, so one may still be lower."]}, "run_times": {"this_property": ["r²SCAN single point with electric field gradients (12 atoms, 245 k-points): 15 s on 4 vCPUs (Intel Xeon)."]}}